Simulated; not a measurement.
{"material": "HfRh₃ on Si(001)", "family": "metallic compounds on silicon and germanium", "design": {"semiconductor": "Si", "face": "(001)", "contact": "HfRh3"}, "name": "HfRh₃ on Si(001)", "semiconductor": "Si", "semiconductor_face": "(001)", "contact": "HfRh3", "contact_structure": "relaxed from COD 1537856", "contact_space_group": "Pm-3m", "spin": "none, so any magnetic order is left out", "terminating_element": null, "segregated_element": null, "method": "Periodic cells of alternating semiconductor and contact, each with two interfaces and its own orientation of the contact, which takes the strain. The learned potential PET-MAD chose each cell's endings and arrangement. Our DFT code then relaxed all but the semiconductor's middle in r²SCAN (PAW, 480 eV). A barrier joins r²SCAN's Fermi level to the bulk's HSE06 band edges through the electrostatic potential in that middle, with spin–orbit coupling in the valence edge. It and the interface energy are means of the cell's two interfaces. The interface energy is against the bulk semiconductor and the strained contact, whose strain energy is the learned potential's, at the chemical potentials given, which are in the middle of any range that is left free, and against the pure element for any added atoms. That with no reservoir has each cell at the potentials that favour it least, of those that the two crystals allow. A relaxation has settled once its forces are under 0.12 eV/Å and the next step promises under 0.03 eV, or once they are under 0.35 eV/Å and two steps have gained under 0.03 eV.", "check_against_measurements": {"summary": "This method failed its comparison with measurements on such contacts. Against published barriers of 12 compound contacts on Si and Ge, half of them sputtered nitrides and most with one reading, it was 0.30 eV off (root mean square). The difference between two contacts was 0.36 eV off, which is worse than the 0.26 eV of predicting none, and had the right sign in only 7 of 18 pairs that differ by 0.2 eV or more. Three of the nitrides, including the worst miss, had an amorphous layer at the interface, which the calculation lacks, but it fails without them too. SiGe and interface energies are unchecked. So these values are this method's, and aren't known to be a real contact's.", "properties": {}}, "notes": ["every interface is clean and at 0 K; the search lets the outer 3 to 4 Å of each crystal mix, which for a reactive metal can take up most or all of the contact, as that may be only 11 Å thick", "the search is short and can miss the lowest arrangement, and the barriers have no image lowering or band bending", "the k-mesh is shifted to leave out the zone's centre, so states at a band's very edge aren't sampled; a negative barrier means that the Fermi level lies in the band, and its size is rough", "VASP supplied the band edges' small steps from the k-mesh to the true extrema, and the spin–orbit shift"], "caution": "Some of these results are doubtful; see the notes after them.", "electron_barrier_eV": 0.6, "hole_barrier_eV": 0.52, "hse06_band_gap_eV": 1.12, "interface_energy_J_per_m2": -1.15, "interface_energy_with_no_reservoir_J_per_m2": -0.17, "values_are": "means over the cells", "cells_without_a_result": 0, "barrier_standard_error_eV": 0.14, "barrier_standard_error_is": "from the 0.14 eV by which such a contact's cells usually scatter", "chemical_potentials_against_the_elements_eV": {"Si": 0.0, "Hf": -1.56, "Rh": -0.52}, "cells": [{"contact_face": "(100)", "contact_strains_percent": [-1.8, -1.8], "area_angstrom2": 59.2, "formula": "Hf12Rh50Si76", "electron_barrier_eV": 0.6, "hole_barrier_eV": 0.52, "interface_energy_J_per_m2": -1.15, "depth_of_the_deepest_atom_whose_bonding_differs_from_the_bulks_angstrom": 4.1, "k_mesh": [4, 4, 1], "largest_force_eV_per_angstrom": 0.046, "relaxation_settled": true, "thickest_mixed_layer_angstrom": 2.6, "contact_atoms": 62, "contact_atoms_over_3.6_angstrom_from_the_semiconductors": 28, "structure_from_the_learned_potential": {"lattice_angstrom": [[7.693, 0.0, 0.0], [0.0, 7.693, 0.0], [1.825, 0.232, 39.27]], "species": ["Rh", "Rh", "Rh", "Rh", "Rh", "Rh", "Rh", "Rh", "Si", "Si", "Si", "Si", "Si", "Si", "Rh", "Rh", "Rh", "Rh", "Rh", "Rh", "Si", "Si", "Si", "Si", "Si", "Si", "Si", "Si", "Si", "Si", "Si", "Si", "Si", "Si", "Si", "Si", "Si", "Si", "Si", "Si", "Si", "Si", "Si", "Si", "Si", "Si", "Si", "Si", "Si", "Si", "Si", "Si", "Si", "Si", "Si", "Si", "Si", "Si", "Si", "Si", "Si", "Si", "Si", "Si", "Si", "Si", "Si", "Si", "Si", "Si", "Si", "Si", "Si", "Si", "Si", "Si", "Si", "Si", "Si", "Si", "Si", "Si", "Rh", "Rh", "Rh", "Si", "Si", "Si", "Si", "Rh", "Rh", "Rh", "Rh", "Rh", "Si", "Si", "Si", "Si", "Rh", "Rh", "Hf", "Hf", "Hf", "Rh", "Hf", "Rh", "Rh", "Rh", "Rh", "Rh", "Rh", "Rh", "Rh", "Rh", "Hf", "Hf", "Hf", "Hf", "Rh", "Rh", "Rh", "Rh", "Rh", "Rh", "Rh", "Rh", "Rh", "Rh", "Rh", "Rh", "Hf", "Hf", "Hf", "Hf", "Rh", "Rh", "Rh", "Rh"], "cartesian_positions_angstrom": [[7.66, 3.969, -14.914], [3.852, 0.122, -14.748], [7.661, 0.124, -14.771], [1.901, 5.962, -14.74], [1.882, 1.974, -14.733], [5.803, 2.066, -14.711], [3.862, 3.927, -14.707], [5.828, 5.875, -14.687], [1.807, 3.975, -13.497], [3.855, 5.886, -13.392], [3.836, 1.952, -13.288], [5.884, 0.15, -13.27], [1.617, 0.088, -13.139], [5.925, 3.997, -13.124], [0.151, 5.65, -12.653], [7.678, 2.372, -12.624], [3.68, 3.923, -11.884], [5.327, 6.17, -11.521], [2.264, 1.555, -11.267], [5.272, 1.428, -11.277], [1.137, 4.01, -11.19], [3.61, 7.505, -10.825], [7.642, 1.134, -10.53], [7.682, 6.397, -10.408], [3.806, 5.212, -9.854], [3.864, 2.7, -9.755], [1.783, 5.847, -8.871], [5.973, 1.855, -8.885], [5.894, 5.771, -8.88], [1.771, 1.954, -8.843], [5.867, 3.815, -7.549], [1.844, 3.899, -7.505], [5.753, 7.675, -7.484], [1.932, 0.042, -7.462], [3.862, 3.847, -6.194], [3.847, 0.002, -6.109], [-0.004, 3.848, -6.084], [-0.006, -0.001, -6.118], [3.846, 5.77, -4.76], [3.846, 1.923, -4.76], [0.0, 5.77, -4.76], [0.0, 1.923, -4.76], [5.77, 1.923, -3.4], [5.77, 5.77, -3.4], [1.923, 1.923, -3.4], [1.923, 5.77, -3.4], [5.77, 3.846, -2.04], [5.77, 7.693, -2.04], [1.923, 3.846, -2.04], [1.923, 7.693, -2.04], [0.0, 0.0, -0.68], [0.0, 3.846, -0.68], [3.846, 0.0, -0.68], [3.846, 3.846, -0.68], [0.0, 1.923, 0.68], [0.0, 5.77, 0.68], [3.846, 1.923, 0.68], [3.846, 5.77, 0.68], [1.923, 5.77, 2.04], [1.923, 1.923, 2.04], [5.77, 5.77, 2.04], [5.77, 1.923, 2.04], [1.923, 7.693, 3.4], [1.923, 3.846, 3.4], [5.77, 7.693, 3.4], [5.77, 3.846, 3.4], [3.846, 3.846, 4.76], [3.846, 0.0, 4.76], [0.0, 3.846, 4.76], [0.0, 0.0, 4.76], [3.843, 5.768, 6.136], [3.883, 1.92, 6.134], [7.64, 5.825, 6.12], [7.702, 1.871, 6.138], [1.895, 5.909, 7.423], [1.962, 1.893, 7.463], [5.785, 1.762, 7.528], [5.724, 5.834, 7.548], [6.579, 3.796, 8.351], [1.264, 3.945, 8.408], [1.947, 7.702, 8.934], [5.777, 7.62, 9.131], [2.141, 2.43, 9.902], [5.795, 2.309, 10.116], [5.757, 5.176, 10.103], [0.15, 7.474, 10.402], [3.728, 7.626, 10.466], [3.904, 3.764, 10.549], [0.082, 3.664, 10.591], [5.815, 7.523, 11.721], [0.427, 1.616, 11.926], [0.42, 5.586, 11.928], [3.472, 5.653, 11.998], [3.57, 1.68, 12.118], [1.975, 3.672, 12.298], [5.893, 2.065, 12.482], [5.797, 5.259, 12.471], [1.932, 7.534, 12.496], [1.858, 2.27, 14.339], [1.829, 6.144, 14.406], [7.55, 0.369, 14.49], [7.629, 4.149, 14.502], [3.739, 4.196, 14.552], [5.679, 6.106, 14.558], [3.796, 0.324, 14.586], [5.626, 2.311, 14.666], [1.814, 4.178, 16.43], [1.81, 0.34, 16.426], [5.675, 4.222, 16.496], [5.676, 0.347, 16.496], [7.611, 6.109, 16.429], [7.613, 2.264, 16.441], [3.729, 6.105, 16.476], [3.702, 2.269, 16.493], [7.59, 4.196, 18.472], [7.595, 0.343, 18.464], [3.735, 4.193, 18.479], [3.728, 0.345, 18.476], [1.814, 6.106, 18.445], [1.806, 2.266, 18.459], [5.669, 6.119, 18.475], [5.668, 2.273, 18.471], [1.819, 4.193, 20.459], [1.812, 0.345, 20.446], [5.664, 4.191, 20.45], [5.67, 0.344, 20.453], [7.59, 6.12, 20.451], [7.586, 2.264, 20.455], [3.743, 6.113, 20.459], [3.742, 2.27, 20.456], [7.571, 4.198, 22.39], [7.565, 0.349, 22.421], [3.752, 4.191, 22.428], [3.753, 0.351, 22.377], [1.816, 6.141, 22.451], [1.811, 2.25, 22.455], [5.668, 6.108, 22.487], [5.668, 2.276, 22.486]]}, "structure_relaxed_in_r2scan": {"lattice_angstrom": [[7.693, 0.0, 0.0], [0.0, 7.693, 0.0], [1.858, 0.239, 39.282]], "species": ["Rh", "Rh", "Rh", "Rh", "Rh", "Rh", "Rh", "Rh", "Si", "Si", "Si", "Si", "Si", "Si", "Rh", "Rh", "Rh", "Rh", "Rh", "Rh", "Si", "Si", "Si", "Si", "Si", "Si", "Si", "Si", "Si", "Si", "Si", "Si", "Si", "Si", "Si", "Si", "Si", "Si", "Si", "Si", "Si", "Si", "Si", "Si", "Si", "Si", "Si", "Si", "Si", "Si", "Si", "Si", "Si", "Si", "Si", "Si", "Si", "Si", "Si", "Si", "Si", "Si", "Si", "Si", "Si", "Si", "Si", "Si", "Si", "Si", "Si", "Si", "Si", "Si", "Si", "Si", "Si", "Si", "Si", "Si", "Si", "Si", "Rh", "Rh", "Rh", "Si", "Si", "Si", "Si", "Rh", "Rh", "Rh", "Rh", "Rh", "Si", "Si", "Si", "Si", "Rh", "Rh", "Hf", "Hf", "Hf", "Rh", "Hf", "Rh", "Rh", "Rh", "Rh", "Rh", "Rh", "Rh", "Rh", "Rh", "Hf", "Hf", "Hf", "Hf", "Rh", "Rh", "Rh", "Rh", "Rh", "Rh", "Rh", "Rh", "Rh", "Rh", "Rh", "Rh", "Hf", "Hf", "Hf", "Hf", "Rh", "Rh", "Rh", "Rh"], "cartesian_positions_angstrom": [[7.624, 3.939, -14.937], [3.848, 0.089, -14.762], [7.66, 0.086, -14.852], [1.901, 5.944, -14.751], [1.879, 1.938, -14.764], [5.782, 2.037, -14.739], [3.852, 3.899, -14.701], [5.794, 5.842, -14.74], [1.784, 3.946, -13.562], [3.853, 5.855, -13.41], [3.816, 1.904, -13.317], [5.919, 0.117, -13.316], [1.51, 0.068, -13.119], [5.915, 3.955, -13.149], [0.126, 5.63, -12.652], [7.692, 2.31, -12.646], [3.676, 3.864, -11.869], [5.28, 6.116, -11.535], [2.271, 1.53, -11.279], [5.28, 1.434, -11.321], [1.081, 3.964, -11.269], [3.643, 7.515, -10.916], [7.64, 1.138, -10.506], [7.673, 6.395, -10.416], [3.81, 5.2, -9.86], [3.847, 2.642, -9.759], [1.77, 5.863, -8.879], [5.938, 1.868, -8.887], [5.885, 5.778, -8.871], [1.722, 1.931, -8.86], [5.884, 3.826, -7.534], [1.857, 3.892, -7.517], [5.754, 7.682, -7.482], [1.926, 0.043, -7.45], [3.866, 3.848, -6.198], [3.849, 0.004, -6.109], [0.012, 3.851, -6.083], [-0.011, 0.001, -6.117], [3.846, 5.77, -4.76], [3.846, 1.923, -4.76], [0.0, 5.77, -4.76], [0.0, 1.923, -4.76], [5.77, 1.923, -3.4], [5.77, 5.77, -3.4], [1.923, 1.923, -3.4], [1.923, 5.77, -3.4], [5.77, 3.846, -2.04], [5.77, 7.693, -2.04], [1.923, 3.846, -2.04], [1.923, 7.693, -2.04], [0.0, 0.0, -0.68], [0.0, 3.846, -0.68], [3.846, 0.0, -0.68], [3.846, 3.846, -0.68], [0.0, 1.923, 0.68], [0.0, 5.77, 0.68], [3.846, 1.923, 0.68], [3.846, 5.77, 0.68], [1.923, 5.77, 2.04], [1.923, 1.923, 2.04], [5.77, 5.77, 2.04], [5.77, 1.923, 2.04], [1.923, 7.693, 3.4], [1.923, 3.846, 3.4], [5.77, 7.693, 3.4], [5.77, 3.846, 3.4], [3.846, 3.846, 4.76], [3.846, 0.0, 4.76], [0.0, 3.846, 4.76], [0.0, 0.0, 4.76], [3.844, 5.773, 6.13], [3.876, 1.924, 6.135], [7.645, 5.828, 6.115], [7.688, 1.87, 6.136], [1.901, 5.926, 7.427], [1.953, 1.949, 7.46], [5.768, 1.807, 7.546], [5.722, 5.85, 7.549], [6.562, 3.834, 8.368], [1.245, 3.97, 8.409], [1.977, 7.741, 8.936], [5.835, 7.652, 9.11], [2.056, 2.496, 9.957], [5.76, 2.345, 10.162], [5.716, 5.138, 10.168], [0.159, 7.548, 10.389], [3.706, 7.65, 10.504], [3.876, 3.755, 10.529], [0.028, 3.702, 10.639], [5.781, 7.534, 11.631], [0.422, 1.628, 11.996], [0.422, 5.64, 11.967], [3.432, 5.632, 11.991], [3.546, 1.704, 12.169], [1.945, 3.684, 12.354], [5.879, 2.042, 12.499], [5.783, 5.313, 12.498], [1.946, 7.544, 12.556], [1.872, 2.234, 14.343], [1.859, 6.089, 14.406], [7.585, 0.324, 14.528], [7.63, 4.129, 14.505], [3.778, 4.168, 14.536], [5.703, 6.1, 14.581], [3.814, 0.288, 14.604], [5.648, 2.267, 14.662], [1.835, 4.144, 16.416], [1.835, 0.31, 16.42], [5.693, 4.193, 16.498], [5.701, 0.318, 16.519], [7.63, 6.076, 16.45], [7.63, 2.241, 16.442], [3.755, 6.075, 16.487], [3.73, 2.247, 16.486], [7.619, 4.166, 18.469], [7.618, 0.32, 18.466], [3.75, 4.163, 18.471], [3.754, 0.325, 18.472], [1.838, 6.081, 18.449], [1.833, 2.238, 18.466], [5.687, 6.086, 18.488], [5.689, 2.256, 18.477], [1.838, 4.17, 20.455], [1.835, 0.32, 20.443], [5.678, 4.167, 20.474], [5.689, 0.321, 20.476], [7.61, 6.093, 20.464], [7.606, 2.242, 20.468], [3.759, 6.086, 20.467], [3.757, 2.247, 20.469], [7.596, 4.172, 22.378], [7.591, 0.323, 22.421], [3.762, 4.169, 22.433], [3.773, 0.324, 22.368], [1.839, 6.104, 22.456], [1.828, 2.235, 22.461], [5.686, 6.081, 22.504], [5.685, 2.255, 22.499]]}}], "notes_on_the_results": {"notes": ["in its cell the two crystals have mixed, so the interface isn't abrupt: the barrier there is that of the mixed layer found, and not of the contact's own crystal and face, and the interface energy includes the heat of that reaction, as far as this thin cell and short search let it go", "the search could add or remove atoms at the chemical potentials given, as if from a reservoir, and the interface energy includes what that gained; had the two crystals been their only source, with pure elements left over, the same cells would give −0.17 J/m², or less if those elements reacted in turn"]}, "run_times": ["structure search with the learned potential PET-MAD, 2 runs (138 to 160 atoms): 957 to 1,003 s each on 16 vCPUs (AMD EPYC).", "r²SCAN relaxation in our DFT code (138 atoms): 168 s on 16 vCPUs (AMD EPYC).", "r²SCAN single point in our DFT code (138 atoms): 710 s on 16 vCPUs (AMD EPYC)."]}